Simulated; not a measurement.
{"material": "amorphous SiO₂/largely crystalline HfO₂ with an oxide layer of 50% Ac and 50% Sn", "family": "dipole layers between amorphous silica and largely crystalline hafnia", "design": {"dopant": "Ac", "codopant": "Sn", "share": 50}, "added_cations_1e14_per_cm2": {"Ac": 3.63, "Sn": 3.63}, "method": "Learned potentials made this structure. NEP89 quenched the two films, and PET-MAD relaxed them, and then, with every mass set to 25 u, melted the middle of the stack at 5000 K, held it at 3200 K for 4.5 ps, cooled it to 1400 K in 9 ps and then to 100 K, and relaxed it. r²SCAN at 500 eV (PAW, Γ point, dipole correction) then relaxed it for up to 12 steps, towards 0.12 eV/Å. Atoms tagged 0 stayed where the potentials put them, and those tagged 2 moved as one body. The undoped stacks' and crystalline oxides' values were calculated beforehand in the DFT code, with the same PAW files. A threshold shift is the vacuum step of a blank, which is the same stack with a layer of HfO₂, less this stack's.", "check_against_measurements": "This method missed its check: for six elements, differences between mean shifts were 0.32 V off, where 0.25 was allowed and predicting no change gives 0.44. That supports a large change's direction, and not its size. The other quantities are unchecked. No measured shift was compared for Ac. No measured shift was compared for Sn.", "limits": "There is no silicon channel, gate metal or fixed charge, and the layer was put at the interface by hand. The potentials have no explicit long-range electrostatics. PET-MAD's energies favour large dipoles more than r²SCAN's do, so it probably exaggerates differences between layers. The slab's free faces can set its gap. The melt's height is fixed by an assumed volume for each oxide, which the added thickness mostly repeats.", "note": "This is one small glass. Its step scatters from glass to glass by 0.6 to 1.2 V, depending on the layer, so only the mean of many is a prediction. A state's shares are as the DFT code divides it among the atoms, and another division would give other shares.", "zero_of_the_shifts": "The blank only adds HfO₂ to HfO₂, which should shift nothing, yet its vacuum step lies 0.26 ± 0.05 V from that of the stack with no layer, for an unknown cause. So the zero of these shifts is unsure by about that much, and those from the blank were mostly more negative than the measured ones.", "threshold_shift_of_all_cells_V": {"mean": -0.503, "standard_error": 0.077, "cells": 111, "mean_from_the_stack_with_no_layer": -0.244}, "r2SCAN": {"vacuum_step_hafnia_less_silica_eV": 0.028, "slab_gap_eV": 1.506, "highest_filled_state_shares": {"O": 0.95, "Si": 0.0, "Hf": 0.05, "Ac": 0.01, "Sn": 0.0}, "lowest_empty_state_shares": {"O": 0.54, "Si": 0.02, "Hf": 0.02, "Ac": 0.01, "Sn": 0.41}, "threshold_shift_V": -1.199, "largest_force_left_eV_per_angstrom": 0.651, "dopants": {"Ac": {"effective_coordination_number": 6.04, "oxygen_bond_angstrom": 2.557, "share_of_its_oxygens_on_Si": 0.52, "share_of_its_oxygens_on_Hf": 0.6}, "Sn": {"effective_coordination_number": 5.1, "oxygen_bond_angstrom": 2.02, "share_of_its_oxygens_on_Si": 0.63, "share_of_its_oxygens_on_Hf": 0.37}}, "Si_O_Si_bridges": 40, "oxygens_on_one_Si": 16, "O_O_bonds": 0}, "structure_from_the_learned_potentials": {"cell_angstrom": [10.5, 10.5, 30.0], "elements": "O O O O O Si Si O O O O O O O Si O O Si O O O Si Si Si Si O O Si O O O Si O Si O O O O O O O Si O O O Si O Si O O Si Si O O Si O Si O O Si Si O O O Si O Si O O Si O Si Hf Hf Hf Hf Hf O O O O Hf O O Hf O Hf Hf Hf O O O O Hf O Hf O O O O O O O O O O O O O O O Hf Hf O Hf O Hf O O O Hf O Hf O O O O Hf O Hf O Hf Hf Hf O O O O O O O O O Hf O O Ac O Ac Ac O Sn Sn O O O Sn O O O O O O O Sn Ac", "tags": "1110111100111110000111101000101100000110110110000100000100101100011000012121212121222121221112221112222122112112122122121111221111112122122122111111111111111111111111", "positions_angstrom": [[4.11, 4.39, 14.325], [2.155, 8.332, 11.06], [2.157, 4.644, 10.278], [6.349, 4.383, 5.979], [6.818, 9.082, 9.32], [4.222, 5.657, 15.25], [1.721, 4.491, 11.863], [4.285, 6.865, 11.354], [3.03, 7.819, 6.331], [0.044, 4.913, 8.71], [10.279, 0.123, 10.426], [8.086, 3.577, 12.287], [7.738, 10.3, 11.466], [6.256, 5.242, 11.791], [3.928, 0.687, 11.01], [4.617, 9.996, 6.5], [5.6, 1.878, 5.985], [1.66, 4.864, 8.766], [2.139, 3.711, 7.734], [1.986, 5.788, 12.761], [6.592, 7.969, 11.706], [6.598, 3.685, 11.645], [2.472, 9.068, 9.672], [7.954, 4.515, 6.243], [5.833, 6.63, 11.114], [3.749, 8.804, 8.68], [10.024, 2.492, 7.665], [2.183, 3.877, 6.113], [6.56, 3.12, 10.114], [4.959, 3.397, 8.059], [3.524, 0.832, 12.557], [9.531, 3.109, 11.669], [3.728, 3.622, 5.683], [8.817, 10.15, 6.379], [9.662, 0.844, 5.648], [1.021, 2.878, 5.517], [1.15, 9.013, 8.678], [5.745, 2.738, 12.618], [6.322, 6.521, 9.556], [2.187, 6.271, 8.171], [0.105, 4.281, 11.902], [1.078, 1.66, 16.09], [5.723, 0.973, 8.458], [9.346, 8.503, 10.164], [2.677, 0.124, 10.161], [6.803, 7.678, 8.53], [1.872, 5.429, 5.704], [10.202, 9.527, 9.162], [5.679, 7.827, 7.361], [0.961, 3.08, 16.815], [5.149, 3.364, 6.431], [10.038, 2.383, 6.037], [9.385, 9.998, 7.881], [8.171, 4.303, 7.859], [5.798, 0.552, 6.876], [4.262, 2.092, 10.299], [9.48, 3.697, 8.607], [8.848, 3.365, 5.497], [9.825, 1.805, 12.536], [4.233, 8.568, 7.166], [6.54, 9.376, 10.881], [9.288, 3.023, 10.055], [7.244, 10.468, 6.496], [8.555, 5.945, 5.727], [9.135, 7.288, 6.446], [2.387, 3.143, 12.456], [5.416, 2.394, 9.222], [8.223, 7.359, 7.805], [0.26, 7.228, 6.624], [1.817, 6.752, 6.659], [8.934, 8.699, 5.645], [9.249, 9.66, 11.361], [0.981, 1.363, 24.067], [7.474, 5.222, 20.227], [3.576, 3.113, 22.982], [0.964, 8.34, 20.414], [8.824, 6.613, 22.958], [8.933, 3.428, 20.718], [2.459, 4.862, 22.686], [6.147, 9.525, 19.953], [7.704, 4.864, 22.674], [4.07, 4.764, 20.155], [4.946, 3.117, 24.455], [7.389, 10.107, 24.492], [6.241, 1.361, 24.078], [1.121, 6.434, 20.859], [3.577, 6.615, 22.979], [9.231, 10.111, 16.944], [8.822, 10.113, 22.958], [2.133, 3.111, 24.503], [0.993, 2.67, 20.229], [3.804, 6.575, 20.9], [6.396, 6.907, 20.362], [6.241, 4.863, 24.075], [10.191, 3.113, 24.434], [0.985, 4.86, 24.068], [10.341, 5.114, 18.586], [8.052, 8.569, 18.077], [2.08, 8.707, 13.961], [4.986, 1.369, 22.496], [4.986, 8.363, 22.495], [7.39, 6.613, 24.489], [2.132, 6.613, 24.495], [8.854, 10.092, 20.857], [7.705, 8.362, 22.671], [10.233, 1.366, 22.477], [5.153, 10.138, 11.037], [10.354, 8.128, 18.832], [10.234, 8.367, 22.479], [10.428, 8.811, 16.061], [3.602, 10.078, 20.937], [6.242, 8.36, 24.073], [9.33, 6.771, 17.642], [7.389, 3.114, 24.491], [0.985, 8.364, 24.066], [3.569, 3.032, 20.917], [3.574, 10.116, 22.978], [4.945, 10.116, 24.45], [8.364, 7.004, 15.902], [2.13, 10.114, 24.499], [3.88, 1.239, 16.62], [8.872, 6.57, 20.797], [6.304, 4.165, 17.219], [2.543, 8.416, 19.266], [10.192, 6.614, 24.433], [4.945, 6.615, 24.455], [1.778, 0.476, 16.947], [7.737, 8.53, 20.108], [0.466, 6.334, 16.448], [4.53, 8.321, 20.032], [7.638, 10.277, 15.852], [0.404, 4.661, 20.422], [8.822, 3.114, 22.959], [2.698, 1.236, 20.248], [2.458, 1.365, 22.684], [10.233, 4.861, 22.481], [2.37, 1.805, 15.003], [2.46, 8.367, 22.685], [4.984, 4.868, 22.496], [4.773, 7.734, 18.157], [10.189, 10.119, 24.432], [7.705, 1.362, 22.68], [4.723, 3.063, 17.086], [9.913, 1.33, 20.225], [0.983, 0.047, 20.297], [3.019, 5.802, 16.354], [2.383, 8.478, 16.831], [2.43, 4.747, 19.06], [6.16, 8.224, 16.347], [7.543, 1.718, 14.412], [10.186, 1.096, 15.47], [3.951, 2.577, 13.608], [1.505, 4.866, 17.311], [4.268, 7.08, 14.428], [5.633, 5.679, 16.097], [7.797, 5.499, 18.28], [3.0, 7.457, 12.743], [3.642, 1.152, 18.613], [5.829, 4.264, 19.384], [7.528, 3.167, 16.141], [4.329, 9.842, 16.377], [9.403, 0.966, 18.378], [9.771, 9.35, 12.818], [5.097, 1.552, 14.894], [9.99, 7.315, 14.537], [1.15, 0.309, 13.108]]}, "structure_after_r2SCAN": {"cell_angstrom": [10.5, 10.5, 30.0], "elements": "O O O O O Si Si O O O O O O O Si O O Si O O O Si Si Si Si O O Si O O O Si O Si O O O O O O O Si O O O Si O Si O O Si Si O O Si O Si O O Si Si O O O Si O Si O O Si O Si Hf Hf Hf Hf Hf O O O O Hf O O Hf O Hf Hf Hf O O O O Hf O Hf O O O O O O O O O O O O O O O Hf Hf O Hf O Hf O O O Hf O Hf O O O O Hf O Hf O Hf Hf Hf O O O O O O O O O Hf O O Ac O Ac Ac O Sn Sn O O O Sn O O O O O O O Sn Ac", "tags": "1110111100111110000111101000101100000110110110000100000100101100011000012121212121222121221112221112222122112112122122121111221111112122122122111111111111111111111111", "positions_angstrom": [[4.074, 4.563, 14.04], [2.182, 8.429, 11.069], [2.157, 4.667, 10.278], [6.349, 4.383, 5.979], [6.832, 9.066, 9.348], [4.412, 5.798, 14.972], [1.655, 4.497, 11.829], [4.171, 6.723, 11.106], [3.03, 7.819, 6.331], [0.044, 4.913, 8.71], [10.277, 0.003, 10.524], [8.077, 3.631, 12.205], [7.806, 10.099, 11.567], [6.206, 5.247, 11.771], [3.962, 0.728, 10.976], [4.617, 9.996, 6.5], [5.6, 1.878, 5.985], [1.66, 4.864, 8.766], [2.139, 3.711, 7.734], [1.784, 5.845, 12.719], [6.412, 7.932, 11.705], [6.589, 3.712, 11.566], [2.481, 9.115, 9.644], [7.954, 4.515, 6.243], [5.751, 6.584, 11.029], [3.749, 8.804, 8.68], [10.024, 2.492, 7.665], [2.183, 3.877, 6.113], [6.598, 3.134, 10.048], [4.959, 3.397, 8.059], [3.569, 0.879, 12.523], [9.501, 3.114, 11.608], [3.728, 3.622, 5.683], [8.817, 10.15, 6.379], [9.662, 0.844, 5.648], [1.021, 2.878, 5.517], [1.15, 9.013, 8.678], [5.734, 2.737, 12.488], [6.354, 6.491, 9.523], [2.187, 6.271, 8.171], [0.05, 4.298, 11.826], [1.297, 1.809, 15.957], [5.723, 0.973, 8.458], [9.378, 8.395, 10.092], [2.698, 0.167, 10.133], [6.803, 7.678, 8.53], [1.872, 5.429, 5.704], [10.202, 9.527, 9.162], [5.679, 7.827, 7.361], [1.053, 3.318, 16.391], [5.149, 3.364, 6.431], [10.038, 2.383, 6.037], [9.385, 9.998, 7.881], [8.171, 4.303, 7.859], [5.798, 0.552, 6.876], [4.263, 2.132, 10.264], [9.48, 3.697, 8.607], [8.848, 3.365, 5.497], [9.806, 1.814, 12.476], [4.233, 8.568, 7.166], [6.532, 9.341, 10.904], [9.282, 2.958, 10.015], [7.244, 10.468, 6.496], [8.555, 5.945, 5.727], [9.135, 7.288, 6.446], [2.334, 3.162, 12.422], [5.432, 2.4, 9.201], [8.223, 7.359, 7.805], [0.26, 7.228, 6.624], [1.817, 6.752, 6.659], [8.934, 8.699, 5.645], [9.282, 9.422, 11.368], [1.383, 1.428, 23.744], [7.856, 5.29, 19.887], [3.977, 3.178, 22.659], [1.224, 8.408, 20.207], [9.226, 6.678, 22.636], [9.301, 3.549, 20.366], [2.861, 4.926, 22.363], [6.546, 9.618, 19.643], [8.106, 4.929, 22.351], [4.364, 4.83, 19.824], [5.348, 3.182, 24.132], [7.79, 10.172, 24.169], [6.642, 1.426, 23.755], [1.528, 6.5, 20.575], [3.978, 6.68, 22.656], [9.423, 10.279, 16.745], [9.224, 10.178, 22.635], [2.535, 3.175, 24.18], [1.355, 2.773, 19.913], [4.208, 6.63, 20.574], [6.811, 7.001, 20.089], [6.643, 4.928, 23.752], [10.592, 3.177, 24.111], [1.387, 4.925, 23.746], [10.688, 5.32, 18.217], [8.394, 8.629, 17.736], [1.85, 8.425, 13.874], [5.388, 1.434, 22.173], [5.388, 8.428, 22.172], [7.791, 6.678, 24.166], [2.533, 6.678, 24.172], [9.3, 10.11, 20.527], [8.107, 8.427, 22.348], [10.635, 1.431, 22.154], [5.214, 10.215, 11.025], [10.75, 8.114, 18.534], [10.635, 8.432, 22.156], [10.72, 8.976, 15.973], [4.022, 10.178, 20.631], [6.644, 8.425, 23.75], [9.64, 6.897, 17.303], [7.791, 3.179, 24.168], [1.387, 8.429, 23.743], [3.929, 3.107, 20.595], [3.976, 10.181, 22.655], [5.347, 10.181, 24.127], [8.809, 7.181, 15.296], [2.532, 10.178, 24.176], [4.102, 1.386, 16.503], [9.294, 6.589, 20.445], [6.434, 4.368, 16.975], [2.89, 8.5, 19.17], [10.594, 6.679, 24.11], [5.347, 6.679, 24.132], [2.057, 0.846, 17.015], [8.099, 8.602, 19.824], [0.714, 6.398, 15.961], [4.911, 8.419, 19.8], [7.857, 10.409, 15.628], [0.734, 4.774, 20.098], [9.224, 3.178, 22.636], [3.09, 1.312, 19.96], [2.859, 1.43, 22.361], [10.635, 4.926, 22.158], [2.534, 1.825, 14.829], [2.862, 8.431, 22.362], [5.385, 4.932, 22.173], [5.067, 7.875, 17.867], [10.591, 10.184, 24.109], [8.106, 1.427, 22.357], [4.725, 3.402, 16.851], [10.309, 1.423, 19.954], [1.371, 0.136, 19.976], [3.302, 6.013, 16.163], [2.691, 8.561, 16.837], [2.7, 4.823, 18.741], [6.408, 8.394, 16.001], [7.641, 1.874, 14.236], [10.486, 1.112, 15.302], [3.988, 2.674, 13.52], [1.802, 4.984, 16.979], [4.375, 7.207, 14.107], [5.886, 5.818, 15.666], [8.076, 5.696, 17.892], [3.014, 7.367, 12.574], [4.27, 1.226, 18.445], [6.16, 4.416, 19.084], [7.617, 3.231, 16.071], [4.484, 9.978, 16.071], [9.679, 1.116, 18.129], [9.844, 8.986, 12.797], [5.236, 1.772, 14.804], [10.511, 7.712, 14.46], [1.203, 0.423, 12.97]]}, "run_times": ["melt and quench of 2 cells with the learned potential PET-MAD, 64 runs (166 atoms): 2,729 to 7,114 s each on 4 vCPUs (AMD EPYC, Intel Xeon).", "r²SCAN relaxation, 127 runs (166 atoms): 375 to 3,554 s each on 16 vCPUs (AMD EPYC, Intel Xeon).", "HSE06 single point, 3 runs (166 atoms): 745 to 1,917 s each on 16 vCPUs (AMD EPYC, Intel Xeon)."]}